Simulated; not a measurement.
{"property": "how strain changes a hop's barrier", "host": "hcp Ti", "formula": "Ti", "defect": "an interstitial He", "symbol": "He_i", "method": "Plane-wave PAW DFT, in a supercell of 96 sites with 4×4×3 k-points, Methfessel–Paxton smearing of 0.2 eV and the defect's own symmetry, at 0 K and without vibrations, dispersion or spin–orbit coupling. The starts are the lowest form and the highest saddle of the lowest path for long-range travel that a search with elastic bands had found in r²SCAN, without strain and with an older build. PBEsol relaxed the atoms to 0.005 eV/Å without strain, and to 0.01 at each strain of the series. The saddle, to twice those forces, came from a minimum-mode search on 2×2×2 k-points that tested its curvature and order once but not its ends, and was mostly followed by relaxations across that mode and our own Newton steps along it. r²SCAN and RPBE each moved the atoms again, without strain. Each method has its own lattice and elastic constants, and its cutoff's middle is 390 eV in PBEsol, 450 eV in r²SCAN and 390 eV in RPBE. Each relaxed cell was searched for lower electronic states of that symmetry. A strained one starts from the unstrained structure and magnetic order, so another form may come lower under strain. Dipoles come from the stress less the perfect supercell's, averaged over the defect's own symmetry.", "known_error": "This kind missed its check against measurements. The main methods missed five measured migration volumes, all small and four of them in metals, by 93% of their mean size on average, and one in its sign. PBEsol came within 15% on average of ten activation volumes of diffusion in Cu, Ag, Au and Al, but those are mostly the vacancy's formation. Five interstitials' anisotropies at rest in bcc metals came within 4% on average, though four were measured only as one range. No compound or saddle's anisotropy was checked. The k-mesh suits the barrier and the migration volume, in which its error mostly cancels, but is coarse for each state's own relaxation volume and dipole. ", "definitions": "Strain and stress are positive in tension. The conventional cell's a lies along x and its b in the plane of x and y, and tensors are listed as xx, yy, zz, yz, xz and xy. The elastic dipole is minus the formation energy's slope in the strain, with the atoms' chemical potentials fixed. The relaxation volume is that energy's slope in the pressure, where 1 Å³ is 6.24 meV/GPa. It's the crystal's change of volume at a fixed number of sites. An atom's listed neighbours are only its nearest, and may leave out bonds that are over about a tenth longer. The barrier is the saddle's energy over the lowest form's, which needn't lie beside it, and leaves out the defect's formation. The migration dipole is the saddle's less the mean over the lowest form's orientations, and a positive migration volume means that pressure raises the barrier. Under biaxial strain the crystal is a film on the named plane with a free face, and under uniaxial stress a bar along the named direction with free sides, both by linear elasticity. Slopes are for the printed orientation under each equivalent plane or direction. The series takes at each sign the one that lowers the energy most, as if the defect could turn, and does so for the form and the saddle separately, so it gives the easiest copy of this hop, which needn't be enough for long-range travel. The barrier's slopes hold only while a strain splits the lowest form's orientations by less than kT.", "notes": ["In this host the slopes under biaxial strain or uniaxial stress may depend on the k-mesh. In three of eight repeats on a finer k-mesh in non-cubic metals, a single defect's slope under biaxial strain or uniaxial stress moved by 12 to 17%, while its volume held.", "Another path's top lay within 0.15 eV of this saddle, and could come lower under strain.", "At a biaxial strain of +2% in PBEsol, the saddle may have changed its form, as an atom moved 0.35 Å."], "host_crystal": {"space_group": "P6_3/mmc", "a_b_c_Å": {"PBEsol": [2.901, 2.901, 4.589], "r²SCAN": [2.935, 2.935, 4.637], "RPBE": [2.967, 2.967, 4.695]}, "volume_per_atom_Å3": {"PBEsol": 16.72, "r²SCAN": 17.3, "RPBE": 17.89}, "bulk_modulus_GPa": {"PBEsol": 120, "r²SCAN": 118, "RPBE": 106}, "elastic_constants_in_PBEsol_GPa": {"C11": 178, "C12": 95, "C13": 82, "C33": 201, "C44": 41, "C66": 41}}, "lowest_form": {"structure_in_PBEsol": {"point_group_within_0.04_Å": "-6m2", "in_words": "One He lies between the sites, with 3 Ti at 1.83 Å.", "nearest_atoms_Å": ["He 0.00 0.00 0.00", "Ti 0.00 1.83 0.00", "Ti -1.59 -0.92 0.00", "Ti 1.59 -0.92 0.00"]}, "elastic_dipole_eV": {"PBEsol": [4.5, 4.5, 6.0, 0.0, 0.0, 0.0], "r²SCAN": [4.4, 4.4, 6.3, 0.0, 0.0, 0.0], "RPBE": [4.7, 4.7, 5.9, 0.0, 0.0, 0.0]}, "relaxation_volume_Å3": {"PBEsol": 6.7, "r²SCAN": 6.9, "RPBE": 7.7}}, "saddle": {"structure_in_PBEsol": {"point_group_within_0.04_Å": "m", "in_words": "One He lies between the sites, with 3 Ti at 1.85 to 1.89 Å.", "nearest_atoms_Å": ["He 0.00 0.00 0.00", "Ti 0.73 1.46 0.88", "Ti -0.90 -1.36 0.88", "Ti -0.72 0.42 -1.69"]}, "elastic_dipole_eV": {"PBEsol": [3.7, 5.6, 6.1, 1.1, -1.8, 1.7], "r²SCAN": [5.8, 4.6, 4.9, 0.6, -1.1, -1.1], "RPBE": [5.6, 5.0, 5.6, 0.5, -0.9, -0.5]}, "relaxation_volume_Å3": {"PBEsol": 6.9, "r²SCAN": 7.0, "RPBE": 8.2}}, "hop": {"largest_moves_between_its_ends": "He by (-1.5, 0.8, -0.7) Å", "barrier_eV": {"PBEsol": 0.33, "r²SCAN": 0.34, "RPBE": 0.31}, "migration_dipole_eV": {"PBEsol": [-0.9, 1.1, 0.1, 1.1, -1.8, 1.7], "r²SCAN": [1.4, 0.2, -1.4, 0.6, -1.1, -1.1], "RPBE": [0.9, 0.3, -0.3, 0.5, -0.9, -0.5]}, "migration_volume_Å3": {"PBEsol": 0.2, "r²SCAN": 0.1, "RPBE": 0.5}, "slopes_of_the_barrier": {"meV_per_%_of_biaxial_strain": {"(0 0 1)": {"PBEsol": -1, "r²SCAN": -27, "RPBE": -14}}, "meV_per_%_of_strain_under_uniaxial_stress": {"[1 0 0], [0 1 0]": {"PBEsol": 14, "r²SCAN": -17, "RPBE": -8}, "[1 1 0]": {"PBEsol": -28, "r²SCAN": 8, "RPBE": 4}}}, "classical_rates_with_an_assumed_prefactor_of_1e13_per_s": {"at_400_°C": {"log10_of_hops_per_s": {"PBEsol": 10.5, "r²SCAN": 10.4, "RPBE": 10.7}, "factor_at_1_GPa_of_pressure": {"PBEsol": 0.98, "r²SCAN": 0.99, "RPBE": 0.95}, "range_of_the_methods_in_decades": 0.2}}}, "agreement_of_the_methods": "Each of the defect's volumes and slopes has 3 methods. Of the 5 that aren't close to zero, they differ on the sign of 2 (the uniaxial slope for the barrier on [1 0 0] and the uniaxial slope for the barrier on [1 1 0]), and their range is a median 97% of the largest size.", "series_in_PBEsol": {"hydrostatic_pressure": {"volume_change_%": [-1.5, 0.0, 1.5], "pressure_GPa": [1.85, 0.0, -1.74], "lowest_form": {"mean_distance_from_He_to_its_3_nearest_Ti_Å": [1.823, 1.832, 1.841]}, "saddle": {"mean_distance_from_He_to_its_3_nearest_Ti_Å": [1.852, 1.863, 1.875]}, "barrier_eV": [0.334, 0.332, 0.33]}, "biaxial_strain_on_(0 0 1)": {"strain_%": [-2.0, -1.0, 0.0, 1.0, 2.0], "stress_GPa": [-4.26, -2.1, 0.0, 2.02, 3.93], "volume_change_per_unit_strain": 1.18, "lowest_form": {"mean_distance_from_He_to_its_3_nearest_Ti_Å": [1.801, 1.817, 1.832, 1.848, 1.865]}, "saddle": {"mean_distance_from_He_to_its_3_nearest_Ti_Å": [1.86, 1.864, 1.863, 1.91, 1.933]}, "barrier_eV": [0.326, 0.331, 0.332, 0.317, 0.28]}, "uniaxial_stress_along_[1 0 0]_unless_another_is_named": {"strain_%": [-1.0, 0.0, 1.0], "stress_GPa": [-1.24, 0.0, 1.11], "volume_change_per_unit_strain": 0.34, "lowest_form": {"mean_distance_from_He_to_its_3_nearest_Ti_Å": [1.828, 1.832, 1.837]}, "saddle": {"direction": ["[1 0 0]", null, "[1 1 0]"], "mean_distance_from_He_to_its_3_nearest_Ti_Å": [1.874, 1.863, 1.873]}, "barrier_eV": [0.306, 0.332, 0.292]}}, "run_times": ["PBEsol relaxation and search for lower states of the perfect supercell, in the DFT code (96 atoms): 50 s on 32 vCPUs (AMD EPYC).", "PBEsol relaxation and search for lower states, in the DFT code (97 atoms): 160 s on 32 vCPUs (Intel Xeon).", "PBEsol relaxations and searches for lower states under strain of the perfect supercell, in the DFT code, 4 runs (96 atoms): 106 to 193 s each on 32 vCPUs (AMD EPYC).", "PBEsol relaxations and searches for lower states under strain, in the DFT code, 3 runs (97 atoms): 295 to 4,140 s each on 32 vCPUs (AMD EPYC, Intel Xeon).", "PBEsol saddle search, in the DFT code (97 atoms): 365 s on 32 vCPUs (AMD EPYC).", "PBEsol saddle search and search for lower states, in the DFT code (97 atoms): 699 s on 32 vCPUs (Intel Xeon).", "PBEsol saddle searches and searches for lower states under strain, in the DFT code, 3 runs (97 atoms): 993 to 4,510 s each on 32 vCPUs (AMD EPYC, AMD EPYC 9755, Intel Xeon).", "r²SCAN relaxation and search for lower states of the perfect supercell, in the DFT code (96 atoms): 77 s on 32 vCPUs (AMD EPYC).", "r²SCAN relaxation and search for lower states, in the DFT code (97 atoms): 315 s on 32 vCPUs (Intel Xeon).", "r²SCAN saddle search and search for lower states, in the DFT code (97 atoms): 6,592 s on 32 vCPUs (Intel Xeon).", "RPBE relaxation and search for lower states of the perfect supercell, in the DFT code (96 atoms): 51 s on 32 vCPUs (AMD EPYC).", "RPBE relaxation and search for lower states, in the DFT code (97 atoms): 174 s on 32 vCPUs (AMD EPYC).", "RPBE saddle search and search for lower states, in the DFT code (97 atoms): 1,561 s on 32 vCPUs (AMD EPYC)."]}